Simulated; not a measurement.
{"formula": "La2Ir2Au", "space_group": "Immm", "property": "Mössbauer parameters", "of": {"nucleus": "197Au"}, "method": {"name": "r²SCAN", "program": "dft", "known_error": "Those of linear gold(I) were 11 to 38% too small, and those of square-planar gold(III) up to 1.9 mm/s off, most of all where the measured one is near zero."}, "notes": ["Spin–orbit coupling is left out, which can move the gradients at and beside Ir and Au. In our tests it moved some heavy elements' by next to nothing, and Bi's in Bi₂Se₃ by over half.", "The line was fitted to shifts from −1.47 to +2.45 mm/s, so one outside that range may be further off."], "values": {"sites": {"Au": {"isomer_shift_mm_per_s": null, "quadrupole_splitting_mm_per_s": 4.39, "Vzz_1e21_V_per_m2": 39.6, "asymmetry": 0.53, "Vzz_axis": "along c"}}}, "structure": {"cell": {"a": 4.606, "b": 5.826, "c": 8.432}, "sites": [["La", "4i", 0, 0, 0.2931], ["Ir", "4g", 0, 0.2754, 0], ["Au", "2b", 0, 0.5, 0.5]], "relaxed_in": "r²SCAN", "starting_structure": "a guess, made by putting other elements into a known structure and scaling its cell"}, "ground_state": {"method": "r²SCAN", "program": "dft", "energy_above_hull_meV_per_atom": 88, "magnetic_order": "none"}, "notes_on_the_results": {"notes": ["The parameters are for atoms at rest. Velocities are for the γ ray of 77.3 keV. The splitting has the sign of eQVzz, for the ground level's tabulated quadrupole moment Q of +547 mb (Stone, IAEA, INDC(NDS)-0833, 2021).", "At Au the isomer shift comes out as +4.25 mm/s.", "By Löwdin's projections in the DFT code, Au's d orbitals hold 9.60 electrons, and dxy + dx²−y² − (dxz + dyz)/2 − dz² is −0.05, with z along the axis of Vzz. These counts move charge from anions to cations, so they compare only between sites with like neighbours, and to about 0.03 electron. A positive imbalance makes Vzz more positive, but uneven p orbitals, which aren't counted, often outweigh it.", "The isomer shift is against a source in Pt, from the density at the nucleus by a straight line that is fitted to the measured shifts of 12 sites. It misses those by nearly a fifth of their range, so the shift isn't given as a value."]}, "run_times": {"this_property": ["r²SCAN single point with electric field gradients (5 atoms, 3,456 k-points): 72 s on 4 vCPUs (Intel Xeon).", "r²SCAN single point with electric field gradients on a coarser k-mesh as a check (5 atoms, 1,600 k-points): 46 s on 4 vCPUs (Intel Xeon).", "r²SCAN single point (5 atoms, 864 k-points): 22 s on 4 vCPUs (AMD EPYC).", "Together these used 9.3 vCPU-minutes."]}}